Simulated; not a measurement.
{"formula": "CoIn", "space_group": "P6/mmm", "property": "Bader charges", "method": {"name": "r²SCAN, with Bader's analysis of the density", "program": "our DFT code", "known_error": "In our tests on over 100 crystals, our DFT code's and VASP's mean charges of an element differed by 0.01 e in the median, and by about 0.3 e at most, in perchlorates, where our DFT code's match a calculation with all the electrons."}, "notes": ["Sites are numbered by element in the order of the structure's list, and are given only where an element's atoms differ by 0.05 e or more.", "A Bader charge is not an oxidation state: in a salt it's usually smaller, and in an alloy it also counts how the atoms share the space.", "Our own script averages the atoms' charges, and gives any maximum of the density on a bond between two like atoms of a non-metal or metalloid to those atoms.", "Electrons between the atoms, as in an electride, count as an atom's unless the density has a maximum there.", "The remaining notes are on the crystal's structure and ground state.", "r²SCAN puts the magnetic metals Cr, Fe and Co too low in energy beside many of their compounds, so one that has been made can seem unstable, most of all where that element is among its competing phases.", "r²SCAN can give a metal moments that are too large, or that the real one lacks, and can choose the wrong order."], "values": {"mean_charges_e": {"Co": -0.2, "In": 0.2}, "charges_of_unlike_sites_e": {"In1": 0.27, "In2": 0.17}, "mean_basin_volumes_Å3": {"Co": 14.0, "In": 21.5}}, "structure": {"cell": {"a": 5.207, "c": 4.535}, "sites": [["Co", "3f", 0.5, 0, 0], ["In", "1a", 0, 0, 0], ["In", "2d", "1/3", "2/3", 0.5]], "relaxed_in": "r²SCAN", "starting_structure": "a calculated one from the Alexandria database"}, "ground_state": {"method": "r²SCAN", "program": "our DFT code", "energy_above_hull_meV_per_atom": 25, "magnetic_order": "ferromagnetic"}, "run_times": {"this_property": ["Our DFT code, r²SCAN single point with Bader charges (6 atoms, 1,200 k-points, spin-polarised): 56 s on 4 vCPUs (AMD EPYC)."]}}